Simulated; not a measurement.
{"formula": "Co3Be2Ge", "space_group": "P-3m1", "property": "electric field gradients and quadrupole couplings", "method": {"name": "r²SCAN", "program": "dft", "known_error": "In our tests on 74 crystals, 83 quadrupole couplings of various elements lay typically 10% from the measured ones, and within 25% four times in five, though small ones can be far off."}, "notes": ["The gradients are for atoms at rest. Vzz is the tensor's principal value of largest size. A coupling is the size of eQVzz/h, for the isotope's tabulated quadrupole moment Q (Stone, IAEA, INDC(NDS)-0833, 2021). A site's number counts its element's sites in the structure's order."], "caution": "Some of these results are doubtful; see the notes after them.", "values": {"sites": {"Co1": {"Vzz_1e21_V_per_m2": 1.72, "asymmetry": 0.0, "Vzz_axis": "along c (towards a neighbouring Ge)", "isotope": "59Co", "quadrupole_coupling_size_MHz": 17.4, "highest_NQR_line_MHz": 3.73}, "Co2": {"Vzz_1e21_V_per_m2": -0.88, "asymmetry": 0.0, "Vzz_axis": "along c (towards a neighbouring Be)", "isotope": "59Co", "quadrupole_coupling_size_MHz": 8.97, "highest_NQR_line_MHz": 1.92}, "Be": {"Vzz_1e21_V_per_m2": 0.04, "asymmetry": 0.0, "isotope": "9Be", "quadrupole_coupling_size_MHz": 0.052, "highest_NQR_line_MHz": 0.026}, "Ge": {"Vzz_1e21_V_per_m2": 0.4, "asymmetry": 0.0, "isotope": "73Ge", "quadrupole_coupling_size_MHz": 1.91, "highest_NQR_line_MHz": 0.318}}}, "structure": {"cell": {"a": 3.773, "c": 4.656}, "sites": [["Co", "1a", 0, 0, 0], ["Co", "2d", "1/3", "2/3", 0.3265], ["Be", "2d", "1/3", "2/3", 0.852], ["Ge", "1b", 0, 0, 0.5]], "relaxed_in": "r²SCAN", "starting_structure": "a guess, made by putting other elements into another crystal's structure, and relaxing or resizing it with learned potentials"}, "ground_state": {"method": "r²SCAN", "program": "dft", "energy_above_hull_meV_per_atom": 0, "magnetic_order": "none"}, "notes_on_the_results": {"notes": ["By Löwdin's projections, Co1's d orbitals hold 7.97 electrons, and dxy + dx²−y² − (dxz + dyz)/2 − dz² is +0.02, with z along the axis of Vzz; Co2's d orbitals hold 8.01 electrons, and dxy + dx²−y² − (dxz + dyz)/2 − dz² is −0.02, with z along the axis of Vzz. These counts move charge from anions to cations, so they compare only between sites with like neighbours, and to about 0.03 electron. A positive imbalance makes Vzz more positive, but uneven p orbitals, which aren't counted, often outweigh it.", "At Be and Ge, a coarser mesh of k-points may change the gradient by up to a quarter, or by 0.04 × 10²¹ V/m² where it is small."]}, "run_times": {"this_property": ["r²SCAN single point with electric field gradients (6 atoms, 7,776 k-points): 22 s on 16 vCPUs (Intel Xeon).", "r²SCAN single point with electric field gradients (6 atoms, 3,888 k-points): 29 s on 4 vCPUs (Intel Xeon).", "r²SCAN single point (6 atoms, 1,859 k-points): 21 s on 4 vCPUs (Intel Xeon).", "Together these used 9.2 vCPU-minutes."]}}